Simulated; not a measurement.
{"formula": "Ba2BiCmO6", "space_group": "P2_1/c", "property": "refractive index and optical absorption", "method": {"name": "r²SCAN by independent particles, moved to HSE06's gap, without excitons, local fields, phonons or spin–orbit coupling", "program": "dft", "known_error": "We have no test on magnets, and in our tests on 54 other crystals with direct gaps over 1.2 eV, it missed the refractive index measured below the gap by 3% on average."}, "notes": ["Spin–orbit coupling, which is left out, may change the gap and this spectrum.", "The onsets share the error of HSE06's gap. We have no test on such magnets, and in our tests on four magnetic dioxides of actinides HSE06 missed the measured gap by 0.3 eV on average.", "The remaining notes are on the crystal's structure and ground state.", "Nearly all the compounds of Cm from which the hull is built are copies of like elements' compounds, so a missing competing phase is likelier than usual.", "The ground state's band edges weren't searched for again with spin–orbit coupling, so its gap with that may be too wide. The ground state's two gaps alone don't show whether spin–orbit coupling has inverted the bands.", "With spin–orbit coupling a gap in r²SCAN is usually too narrow, unless the bands are inverted, so it needn't be nearer the real one than the gap without.", "r²SCAN can choose the wrong magnetic order, or give one to a crystal that really has none."], "structure": {"cell": {"a": 6.189, "b": 6.148, "c": 10.637, "beta": 125.28}, "sites": [["Ba", "4e", 0.2435, 0.0096, 0.7488], ["Bi", "2a", 0, 0, 0], ["Cm", "2d", 0.5, 0, 0.5], ["O", "4e", 0.1895, 0.2453, 0.464], ["O", "4e", 0.2155, 0.7285, 0.4641], ["O", "4e", 0.3058, 0.006, 0.2392]], "relaxed_in": "r²SCAN", "starting_structure": "a guess, made by putting other elements into another crystal's structure, with its cell estimated from like compounds, by learned potentials and a fit to DFT's volumes"}, "values": {"refractive_index_at_long_wavelengths": 2.2, "electronic_permittivity": 4.85, "refractive_index_at_589_nm": 2.38, "refractive_index_at_589_nm_by_polarisation": {"nearly perpendicular to the ab plane": 2.36, "at 19° from b": 2.38, "at 19° from a": 2.4}, "birefringence_at_long_wavelengths": 0.032, "birefringence_at_589_nm": 0.041, "abbe_number": null, "onset_of_direct_absorption_at_1_per_μm_eV": 2.64, "onset_above_band_gap_eV": 0.43, "onset_of_direct_absorption_at_10_per_μm_eV": 2.88, "direct_absorption_at_589_nm_per_μm": 0, "efficiency_of_an_ideal_solar_cell_0.5_μm_thick_by_direct_absorption_percent": 7.9}, "ground_state": {"method": "r²SCAN", "program": "dft", "energy_above_hull_meV_per_atom": 0, "magnetic_order": "antiferromagnetic"}, "notes_on_the_results": {"notes": ["Every transition is moved up by 1.25 eV, which makes the least direct gap 2.62 eV, as in HSE06. The band gap in HSE06 is 2.20 eV, and without phonons nothing is absorbed between the two.", "The transition across r²SCAN's least direct gap is weak: its Kane energy 2|p|²/m is 0.83 eV, as a mean over polarisations. Several states lie at each end, and the Kane energy is summed over those at one end. The first transition at that point whose mean Kane energy is 1 eV or more lies 0.25 eV higher.", "Some polarisation reaches 1 per μm at 2.62 eV, and at 2.76 eV all of them do, a spread of 0.14 eV. The first polarisation lies at 45° from b and the last at 36° from a, 88° apart.", "Up to 10 eV, the mean ε₂, smoothed by 0.1 eV, has peaks of 6.0 at 3.3 eV, 2.2 at 5.2 eV and 5.7 at 8.6 eV.", "The mean index rises by 0.2648 from 656 to 486 nm, for an Abbe number of 5.2, which doesn't count, since the crystal absorbs at or near those wavelengths.", "Sunlight (AM1.5G) offers 10.5 mA/cm² above the band gap of 2.20 eV, of which a film 500 nm thick on a mirror, with no reflection at its front, absorbs 4.6 by direct transitions. With only the radiative loss of a perfect absorber with that gap, a film's efficiency would be 7.9%. With so indirect a gap a real film also absorbs with a phonon's help, as silicon does, and could be far more efficient.", "In a magnet one shift for all transitions is crude, and those within an ion's own shell, which colour many such crystals, are missing. Its magnetic order, with its orbitals, has less symmetry than the given structure, and so adds to any difference between polarisations. Domains, or warmth, would average that part out. With Bi and Cm, spin–orbit coupling could lower the edge by anything from almost nothing to about 1.2 eV, and no value from this spectrum is corrected for that. If p, d or f levels of Bi and Cm form a band edge, spin–orbit coupling mixes them, which can brighten a weak or forbidden transition, though not one that parity forbids, and can shrink the spread between polarisations. r²SCAN misplaces the f levels of Cm, so the transitions from or to them are unreliable.", "The remaining notes are on the crystal's structure and ground state.", "At its size, the gap in r²SCAN is typically 20 to 40% too narrow, by our tests, and can be under half the real one."]}, "run_times": {"this_property": ["HSE06 single point with band energies (40 atoms, 16 k-points, bands at 4 k-points, spin-polarised): 39 min on 32 vCPUs (Intel Xeon).", "r²SCAN single point with independent-particle optics, 2 runs (40 atoms, 54 k-points, spin-polarised): 3.5 min (1 k-point for the optics, 141 empty bands) and 2.5 h (222 empty bands, k·p interpolation between the k-points) on 16 vCPUs (Intel Xeon).", "Together these used 62 vCPU-hours."]}}